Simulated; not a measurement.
{"formula": "Cs2UBr4F2", "space_group": "C2/m", "property": "magnetic ordering temperature, exchange couplings and magnons", "method": {"name": "r²SCAN+U (U = 1 eV on uranium) fit to collinear orders' energies, with a classical Monte Carlo", "program": "The DFT code and UppASD 6.0.2", "known_error": "Our tests had too few crystals with such spins to give its error."}, "notes": ["These values belong to the calculated collinear order, which may well not be the real one, and another order would have others.", "The couplings are from the energies of collinear orders, with the relaxed crystal held. 14 runs were made, in cells of up to 36 atoms. The k-meshes have 9 to 18 points.", "The remaining notes are on the crystal's structure and ground state.", "The ground state's moments on uranium are the spins alone, without the orbital moments that spin–orbit coupling brings. The real moments on uranium, and their order, may be quite different, or they may vanish.", "In our tests on UO₂, CeO₂ and CeF₃, the gap in r²SCAN+U was about 1 to 3 eV too narrow (against the measured gaps in Chen and Kaltsoyannis, J. Phys. Chem. C 126, 11426, 2022; Lukens et al., Chemical Science, 2023; and Itoh et al., Journal of Luminescence, 2009).", "With spin–orbit coupling a gap in r²SCAN+U is usually too narrow, so it needn't be nearer the real one than the gap without.", "r²SCAN+U can choose the wrong magnetic order, or give one to a crystal that really has none."], "caution": "The crystal's structure or ground state is in some doubt; see the notes after the results.", "values": {"curie_temperature_K": null}, "structure": {"cell": {"a": 12.526, "b": 8.203, "c": 6.13, "beta": 101.59}, "sites": [["Cs", "4i", 0.3325, 0, 0.6748], ["U", "2a", 0, 0, 0], ["Br", "8j", 0.1026, 0.252, 0.7958], ["F", "4i", 0.1339, 0, 0.2626]], "relaxed_in": "r²SCAN+U (U = 1 eV on uranium)", "starting_structure": "a calculated one, made by putting other elements into a structure from the Materials Project or the Crystallography Open Database and relaxing it with the learned potential PET-OMat"}, "ground_state": {"method": "r²SCAN+U", "program": "dft", "energy_above_hull_meV_per_atom": 25, "magnetic_order": "ferromagnetic", "kind_of_order_is_decided_in_this_method": false}, "notes_on_the_results": {"notes": ["Because of the f moments of U, none of the figures below is given as a value.", "They are fitted to E = −Σ J e·e over pairs of unit vectors, so a positive J favours parallel spins. There are 4 couplings, out to 8.8 Å, which take in those of longer bonds. Of the couplings, 1 is too small to tell from none, and taken as none. The fit misses the energies by 0.00 meV per spin, where those energies span 0.01 meV per spin. The spins are U 2.0 μB, by the orders' net moments. Spin–orbit coupling is left out, and the functional describes the f moments of U badly, so what follows may be far from the truth.", "No coupling reaches 0.01 meV, so its spins are as good as free, and there are no values.", "The remaining notes are on the crystal's structure and ground state.", "The magnetic order is undecided, since the lowest states are too close to rank with confidence.", "The gap depends on the order: in r²SCAN+U and on the same k-points, another state, with opposed spins and no net moment, has a gap that is 0.07 eV wider."]}, "run_times": {"this_property": ["r²SCAN+U single point, 8 runs (spin-polarised): from 30 s (18 atoms, 18 k-points) to 1.8 min (36 atoms, 12 k-points) on 16 vCPUs (Intel Xeon), summing to 8.2 min.", "r²SCAN+U single point, 6 runs (18 atoms, spin-polarised): from 47 s (18 k-points) to 1.7 min (16 k-points) on 4 vCPUs (Intel Xeon), summing to 8.0 min.", "Together these used 2.7 vCPU-hours."]}}